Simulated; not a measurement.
{"formula": "Mg2ZnN2", "space_group": "C2/m", "property": "dielectric response", "method": {"name": "r²SCAN perturbation theory, at 0 K", "program": "dft", "known_error": "In our tests against measurements, in r²SCAN, electronic permittivities of main-group and closed-shell compounds were typically 4% too high (65 crystals), and static ones under 20 were 4% off (85, mostly measured at room temperature)."}, "notes": ["In our tests on crystals that have gaps under 1.5 eV and no Pb or Bi, the electronic permittivity was up to 40% off.", "The indices and the reflectance, at normal incidence, hold well below the gap and above the vibrations, and the polarisability is by Clausius and Mossotti's relation. A single permittivity is a mean over directions, and the single index and the reflectance follow from the mean electronic permittivity. The principal indices are listed lowest first, and the birefringence is their spread.", "Tensors have x along a and y in the plane of a and b, and a Born tensor is that of the atom at its site's listed position, with a row for each direction of the field. An element's sites are numbered in the structure's order.", "The listed frequencies are harmonic, at Γ and transverse, with each degenerate set given once. Stability away from Γ wasn't calculated."], "caution": "Some of these results are doubtful; see the notes after them.", "values": {"static_permittivity": 11.2, "electronic_permittivity": 5.31, "ionic_permittivity": 5.85, "refractive_index": 2.3, "principal_refractive_indices": [2.105, 2.319, 2.475], "birefringence": 0.37, "reflectance_below_the_gap": 0.156, "electronic_polarisability_Å3_per_formula_unit": 9.33, "static_permittivity_tensor": [[16.1, 0, 1.3], [0, 6.33, 0], [1.3, 0, 11.0]], "electronic_permittivity_tensor": [[5.64, 0, 0.35], [0, 4.43, 0], [0.35, 0, 5.87]], "born_charges_e": [{"site": "Mg1", "mean": 1.85, "tensor": [[1.94, 0, 0.12], [0, 1.87, 0], [0.14, 0, 1.73]]}, {"site": "Mg2", "mean": 1.8, "tensor": [[1.7, 0, -0.06], [0, 1.82, 0], [-0.13, 0, 1.87]]}, {"site": "Zn", "mean": 1.39, "tensor": [[1.74, 0, 0.24], [0, 0.23, 0], [0.26, 0, 2.19]]}, {"site": "N1", "mean": -2.55, "tensor": [[-2.85, 0, -0.53], [0, -2.01, 0], [-0.23, 0, -2.79]]}, {"site": "N2", "mean": -2.48, "tensor": [[-2.53, 0, 0.23], [0, -1.9, 0], [-0.04, 0, -3.01]]}], "infrared_active_frequencies_cm-1": [161, 170, 210, 294, 309, 343, 395, 485, 518, 547, 633, 652], "permittivity_that_each_adds": [0.2, 0.01, 1.62, 1.17, 0.0, 0.06, 0.8, 0.29, 0.36, 0.88, 0.27, 0.2], "other_optical_frequencies_cm-1": [107, 132, 192, 202, 214, 269, 330, 355, 360, 413, 505, 533, 560, 641, 686], "highest_polar_longitudinal_frequency_cm-1": 731}, "structure": {"cell": {"a": 11.135, "b": 3.872, "c": 7.379, "beta": 123.53}, "sites": [["Mg", "4i", 0.0535, 0, 0.2299], ["Mg", "4i", 0.3368, 0, 0.999], ["Zn", "4i", 0.3595, 0, 0.3826], ["N", "4i", 0.18, 0, 0.0995], ["N", "4i", 0.476, 0, 0.6911]], "relaxed_in": "r²SCAN", "starting_structure": "a calculated one from the Alexandria database"}, "ground_state": {"method": "r²SCAN", "program": "dft", "energy_above_hull_meV_per_atom": 67, "magnetic_order": "none"}, "notes_on_the_results": {"notes": ["The k-mesh may be coarse for the vibrations. It wasn't refined further, since a small error in their forces would change the static permittivity by under 4%.", "The least direct gap is only 1.07 eV in r²SCAN, whose gaps are usually too narrow, so the electronic permittivity and the figures that grow with it may be too large. In our tests r²SCAN's ε∞ was 7% above measurement in GaAs, but 29% in Cu₂O, whose band edge has d states.", "Of the 5.85 that the ions add to the mean permittivity, 1.62 comes from the vibration at 210 cm⁻¹ (kinetic energy 64% Mg, 19% N and 18% Zn), 1.17 from that at 294 cm⁻¹ (53% Mg and 38% N) and 0.88 from that at 547 cm⁻¹ (81% N and 11% Zn). The lowest vibration that adds 0.1 or more is at 161 cm⁻¹ (57% Mg and 40% Zn), and adds 0.20. The polar vibrations' mean frequency, weighted by what each adds and taken over inverse squares, is 288 cm⁻¹.", "The lowest optical vibration's kinetic energy is 95% Zn, and the highest one's 93% N.", "The structure's symmetry forbids piezoelectricity.", "The remaining notes are on the crystal's structure and ground state.", "The crystal lies 67 meV per atom above another structure of this formula, one from our own calculations in space group I4/mmm.", "At its size, the gap in r²SCAN is typically 20 to 40% too narrow, by our tests, and can be under half the real one."]}, "run_times": {"this_property": ["r²SCAN DFPT Γ-point phonons, permittivity and Born charges with their ground state (10 atoms, 192 k-points, 720-point k-mesh for the density and further k-points of its own for the field's response): 69 s on 16 vCPUs (AMD EPYC)."]}}